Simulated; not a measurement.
{"material": "amorphous Al₀.₈Zr₀.₂O₁.₆ on Ge₇Sn", "family": "amorphous insulators on silicon, germanium and other cubic channels", "design": {"channel": "Ge7Sn", "host": "Al", "guest": "Zr", "share": 0.2, "nitrogen": 0}, "what": "one periodic stack of amorphous Al₀.₈Zr₀.₂O₁.₆ and Ge₇Sn(001), with two interfaces", "formula": "Al48Sn12Zr12Ge76O112", "method": "A stack is periodic, with two abrupt interfaces on Ge₇Sn(001), and has no native oxide, interlayer, hydrogen or fixed charge. The insulator has just enough extra anions to take the electrons of the faces' cut bonds. The channel is an unstrained, ordered cell of eight atoms, and not a random alloy. The insulator was melted and quenched between the faces by the learned potential PET-MAD, with every mass set to 25 u, under restraints that keep the channel whole, its back bonds free of anions, the anions apart and the film unpolarised. Then r²SCAN relaxed it for up to about eight steps at one k-point, with the channel's inner planes held, and lined up the two sides by the potentials at their atoms. The insulator's edges are medians over 6 cells of the glass alone, which PET-MAD quenched and r²SCAN relaxed. They are from PBE0 with 1/ε∞ of exact exchange, in one snapshot of PET-MAD's zero-point and 300 K vibrations. The channel's edges are HSE06's at r²SCAN's lattice, with the valence edge raised as spin–orbit coupling raises r²SCAN's. The code is our DFT code, but for the channel's lattice and spin–orbit shift and the glass's ε∞, which are VASP's.", "check_against_measurements": {"summary": "This method failed its check, against internal photoemission from one group on 12 channels and photoemission from seven groups on silicon. Between channels, a change in the insulator's conduction edge over the channel's valence edge was 0.68 eV off (root mean square), where 0.5 was allowed and predicting no change gives 0.70. A change of insulator was 0.69 eV off for electrons, against 0.64, and 0.87 for holes, against 0.92. Without silica, both were about twice as far off as predicting no change. Against internal photoemission, the conduction edges of insulators other than silica lay 0.5 eV too low on silicon, on average, and 0.5 eV too high on germanium. Barriers for holes were 0.7 eV too high on average, and Al₂O₃'s and HfO₂'s on silicon 0.9 to 2.3 eV too high. Nine of the alloy channels weren't compared, SiGe among them. The channel's gap, which the barrier for electrons subtracts, is unchecked, as are the density, the permittivity and the bonds.", "properties": {}}, "caveats": ["The potential feels no long-range field, and it sets where the ions near the interface end up, and so the interface's dipole. Melting eight pairs again in r²SCAN moved their mean barriers by up to 0.7 eV, and the standard errors leave that out.", "A stack has a gap if r²SCAN gives it over 0.3 eV at its one k-point. The others are averaged in, and the mean is unsound if they are the majority.", "By our own rule, a cell is partly crystallised if its cations' strongest Bragg peak is over half a perfect crystal's. Glassy ones have 0.15 to 0.4 of it, and some lie between.", "The hybrid's gaps of these glasses can miss those of real films by about 2 eV either way. Silica's is 9.9 eV against a measured 8.9 (Afanas'ev and Stesmans, 2000)."], "caution": "Some of these results are doubtful; see the notes after them.", "against_photoemission": "This very pair wasn't compared. In the check's Al₂O₃ on Ge₇Sn, the insulator's conduction edge over the channel's valence edge is within 0.1 eV of one group's measured value, and the barrier for holes is 0.97 eV above what follows from that group's gap of the insulator. This design may miss by another amount.", "this_stack": {"electron_barrier_ev": 3.149, "hole_barrier_ev": 3.748, "r2scan_gap_at_one_k_point_ev": 0.685}, "mean_of_all_stacks": {"electron_barrier_ev": 3.314, "hole_barrier_ev": 3.587, "percent_with_a_gap": 80.0}, "partly_crystallised": false, "strongest_bragg_peak_of_the_cations": 0.158, "mean_atom_of_the_channel_faces": {"bonds_to_insulator_anions": 2.062, "bonds_to_insulator_cations": 0.062, "bonds_along_the_face": 0.0, "share_with_under_four_bonds": 0.0}, "largest_force_left_ev_angstrom": 0.091, "quench_ps": 14.1, "structure_from_learned_potential": {"lattice_angstrom": [[11.592, 0.0, 0.0], [0.0, 11.592, 0.0], [0.0, 0.0, 32.553]], "sites_fractional": [["Ge", 0.9883, 0.9901, 0.4423], ["Ge", 0.2772, 0.2781, 0.4487], ["Ge", 0.9808, 0.4654, 0.44], ["Ge", 0.2598, 0.7856, 0.4465], ["Ge", 0.5006, 0.9537, 0.4513], ["Ge", 0.7486, 0.267, 0.4522], ["Ge", 0.4792, 0.501, 0.454], ["Ge", 0.772, 0.7937, 0.4425], ["Ge", 0.1309, 0.3629, 0.4006], ["Sn", 0.3903, 0.1181, 0.4092], ["Ge", 0.1285, 0.887, 0.3995], ["Sn", 0.3697, 0.6331, 0.4028], ["Ge", 0.6197, 0.3879, 0.4078], ["Sn", 0.864, 0.1325, 0.401], ["Ge", 0.6224, 0.8715, 0.3969], ["Sn", 0.8761, 0.6323, 0.4013], ["Ge", 0.0026, 0.2519, 0.3556], ["Ge", 0.254, 0.0067, 0.3573], ["Ge", 0.0109, 0.7566, 0.3559], ["Ge", 0.2448, 0.4972, 0.3569], ["Ge", 0.5072, 0.255, 0.3599], ["Ge", 0.7426, 0.9982, 0.3549], ["Ge", 0.5024, 0.7494, 0.3544], ["Ge", 0.7447, 0.4977, 0.3581], ["Ge", 0.125, 0.125, 0.3131], ["Ge", 0.375, 0.375, 0.3131], ["Ge", 0.125, 0.625, 0.3131], ["Ge", 0.375, 0.875, 0.3131], ["Ge", 0.625, 0.125, 0.3131], ["Ge", 0.875, 0.375, 0.3131], ["Ge", 0.625, 0.625, 0.3131], ["Ge", 0.875, 0.875, 0.3131], ["Ge", 0.0041, 0.9959, 0.27], ["Ge", 0.2459, 0.2541, 0.27], ["Ge", 0.0041, 0.4959, 0.27], ["Ge", 0.2459, 0.7541, 0.27], ["Ge", 0.5041, 0.9959, 0.27], ["Ge", 0.7459, 0.2541, 0.27], ["Ge", 0.5041, 0.4959, 0.27], ["Ge", 0.7459, 0.7541, 0.27], ["Ge", 0.125, 0.375, 0.224], ["Sn", 0.375, 0.125, 0.224], ["Ge", 0.125, 0.875, 0.224], ["Sn", 0.375, 0.625, 0.224], ["Ge", 0.625, 0.375, 0.224], ["Sn", 0.875, 0.125, 0.224], ["Ge", 0.625, 0.875, 0.224], ["Sn", 0.875, 0.625, 0.224], ["Ge", 0.0041, 0.2541, 0.178], ["Ge", 0.2459, 0.9959, 0.178], ["Ge", 0.0041, 0.7541, 0.178], ["Ge", 0.2459, 0.4959, 0.178], ["Ge", 0.5041, 0.2541, 0.178], ["Ge", 0.7459, 0.9959, 0.178], ["Ge", 0.5041, 0.7541, 0.178], ["Ge", 0.7459, 0.4959, 0.178], ["Ge", 0.125, 0.125, 0.135], ["Ge", 0.375, 0.375, 0.135], ["Ge", 0.125, 0.625, 0.135], ["Ge", 0.375, 0.875, 0.135], ["Ge", 0.625, 0.125, 0.135], ["Ge", 0.875, 0.375, 0.135], ["Ge", 0.625, 0.625, 0.135], ["Ge", 0.875, 0.875, 0.135], ["Ge", 0.0031, 0.0032, 0.091], ["Ge", 0.2422, 0.2512, 0.0896], ["Ge", 0.0096, 0.4939, 0.0905], ["Ge", 0.2491, 0.7532, 0.0918], ["Ge", 0.5044, 0.0016, 0.0911], ["Ge", 0.7568, 0.2412, 0.0915], ["Ge", 0.5068, 0.4974, 0.0938], ["Ge", 0.7513, 0.7498, 0.0914], ["Ge", 0.1226, 0.3708, 0.0398], ["Sn", 0.3748, 0.1292, 0.0422], ["Ge", 0.1388, 0.8878, 0.0483], ["Sn", 0.3875, 0.6309, 0.0468], ["Ge", 0.6359, 0.3763, 0.054], ["Sn", 0.9114, 0.1529, 0.0384], ["Ge", 0.6438, 0.8902, 0.0489], ["Sn", 0.8877, 0.626, 0.0442], ["Ge", 0.9889, 0.3526, 0.9755], ["Ge", 0.2702, 0.9808, 0.9933], ["Ge", 0.0169, 0.7722, 0.0047], ["Ge", 0.2959, 0.4683, 0.003], ["Ge", 0.5126, 0.274, 0.0063], ["Ge", 0.8065, 0.9692, 0.0035], ["Ge", 0.4995, 0.7917, 0.0069], ["Ge", 0.7561, 0.482, 0.0058], ["Al", 0.9334, 0.4678, 0.6109], ["Al", 0.0831, 0.1143, 0.684], ["O", 0.7143, 0.7281, 0.4854], ["O", 0.6951, 0.3349, 0.7171], ["Zr", 0.6033, 0.451, 0.7529], ["O", 0.2882, 0.2638, 0.8157], ["Al", 0.201, 0.964, 0.7531], ["O", 0.4889, 0.7291, 0.6632], ["O", 0.9428, 0.6207, 0.6193], ["O", 0.3071, 0.3848, 0.6433], ["O", 0.514, 0.0133, 0.9233], ["Al", 0.0873, 0.9235, 0.816], ["Al", 0.6352, 0.8145, 0.6739], ["Zr", 0.1458, 0.8047, 0.9088], ["O", 0.3644, 0.4739, 0.7724], ["O", 0.0079, 0.2285, 0.9465], ["O", 0.0577, 0.0633, 0.573], ["O", 0.2918, 0.9479, 0.5866], ["Zr", 0.5172, 0.6321, 0.5584], ["O", 0.3913, 0.8839, 0.9792], ["O", 0.9983, 0.8891, 0.9096], ["O", 0.1961, 0.5608, 0.7104], ["O", 0.3787, 0.708, 0.7412], ["O", 0.9718, 0.0086, 0.8217], ["Al", 0.6089, 0.2358, 0.5458], ["O", 0.507, 0.798, 0.5646], ["O", 0.1736, 0.0841, 0.7241], ["O", 0.5105, 0.4725, 0.6928], ["Al", 0.6579, 0.8114, 0.8469], ["O", 0.5606, 0.7721, 0.9568], ["O", 0.7569, 0.8876, 0.5515], ["Al", 0.2746, 0.5954, 0.7553], ["O", 0.8944, 0.2783, 0.8619], ["Zr", 0.387, 0.4275, 0.9123], ["O", 0.4974, 0.5541, 0.5037], ["O", 0.7327, 0.0902, 0.8163], ["Zr", 0.9005, 0.4045, 0.8176], ["O", 0.4898, 0.2146, 0.6818], ["Zr", 0.8764, 0.3172, 0.7095], ["O", 0.7382, 0.6969, 0.8228], ["Zr", 0.9303, 0.8547, 0.7238], ["O", 0.4643, 0.2574, 0.5381], ["O", 0.1203, 0.639, 0.5607], ["Al", 0.712, 0.4828, 0.5882], ["Zr", 0.3963, 0.8368, 0.6114], ["O", 0.1278, 0.6328, 0.8891], ["Al", 0.7722, 0.1807, 0.8591], ["O", 0.6423, 0.0865, 0.5613], ["O", 0.8387, 0.3656, 0.9842], ["Zr", 0.8676, 0.6151, 0.6769], ["O", 0.218, 0.9996, 0.8048], ["Al", 0.201, 0.0647, 0.5956], ["O", 0.8724, 0.366, 0.4702], ["O", 0.8471, 0.6999, 0.7358], ["O", 0.7775, 0.8909, 0.6862], ["O", 0.3806, 0.8645, 0.4693], ["O", 0.6759, 0.3545, 0.5648], ["Al", 0.9355, 0.3973, 0.5197], ["O", 0.6991, 0.1969, 0.4974], ["O", 0.5206, 0.3452, 0.8834], ["Al", 0.2423, 0.1259, 0.9067], ["Al", 0.8599, 0.9444, 0.9061], ["O", 0.1153, 0.7416, 0.9648], ["O", 0.0211, 0.2804, 0.5365], ["O", 0.8031, 0.9174, 0.7667], ["O", 0.4224, 0.3863, 0.9795], ["O", 0.2177, 0.0088, 0.9419], ["O", 0.2384, 0.4216, 0.5598], ["O", 0.607, 0.6358, 0.7542], ["O", 0.6644, 0.5454, 0.9707], ["Al", 0.6434, 0.082, 0.9408], ["O", 0.067, 0.3898, 0.823], ["O", 0.0376, 0.2588, 0.6866], ["O", 0.6183, 0.9776, 0.4836], ["O", 0.605, 0.898, 0.6295], ["O", 0.945, 0.5909, 0.8361], ["O", 0.7655, 0.4739, 0.862], ["O", 0.8752, 0.0624, 0.5309], ["Al", 0.8264, 0.0265, 0.6667], ["Al", 0.4151, 0.3536, 0.6798], ["Zr", 0.3443, 0.0825, 0.697], ["O", 0.4925, 0.1309, 0.8245], ["O", 0.8995, 0.8581, 0.9858], ["O", 0.3316, 0.0698, 0.8678], ["Al", 0.9821, 0.1939, 0.8953], ["Al", 0.063, 0.6481, 0.5105], ["O", 0.5094, 0.5835, 0.9092], ["O", 0.3291, 0.9255, 0.7314], ["Al", 0.6104, 0.1803, 0.7944], ["O", 0.2665, 0.7741, 0.6645], ["O", 0.5594, 0.4798, 0.8155], ["Zr", 0.164, 0.4102, 0.6744], ["O", 0.3479, 0.2347, 0.9194], ["O", 0.4076, 0.9501, 0.6635], ["O", 0.1079, 0.8, 0.8441], ["O", 0.9071, 0.3018, 0.7655], ["Al", 0.4296, 0.6857, 0.8753], ["O", 0.749, 0.6893, 0.9036], ["O", 0.0546, 0.3768, 0.6164], ["O", 0.8781, 0.4627, 0.5613], ["O", 0.7974, 0.4662, 0.636], ["Al", 0.3231, 0.2884, 0.5408], ["O", 0.9681, 0.0126, 0.6872], ["Al", 0.9983, 0.7148, 0.5825], ["Al", 0.724, 0.0367, 0.517], ["Al", 0.8307, 0.9774, 0.8165], ["O", 0.6598, 0.1602, 0.8951], ["O", 0.5197, 0.2978, 0.766], ["Al", 0.1449, 0.5104, 0.9193], ["O", 0.3651, 0.138, 0.7584], ["O", 0.3564, 0.6469, 0.5868], ["O", 0.6214, 0.0931, 0.7463], ["O", 0.755, 0.9821, 0.9495], ["O", 0.2684, 0.5231, 0.9522], ["O", 0.7736, 0.4929, 0.772], ["Al", 0.4203, 0.5354, 0.8173], ["Al", 0.014, 0.1274, 0.5255], ["O", 0.5906, 0.862, 0.799], ["O", 0.2132, 0.398, 0.8912], ["O", 0.3666, 0.3988, 0.46], ["O", 0.1829, 0.6202, 0.7953], ["Al", 0.7766, 0.7386, 0.534], ["O", 0.9855, 0.8538, 0.5956], ["Al", 0.6312, 0.1979, 0.7051], ["O", 0.4476, 0.6856, 0.8183], ["O", 0.5994, 0.1903, 0.9737], ["Al", 0.3596, 0.2996, 0.7665], ["O", 0.2002, 0.0968, 0.6491], ["O", 0.2348, 0.2496, 0.4984], ["O", 0.3365, 0.7883, 0.9033], ["O", 0.0633, 0.0697, 0.4795], ["Al", 0.1298, 0.3183, 0.5751], ["Al", 0.6314, 0.6465, 0.9335], ["O", 0.5404, 0.8022, 0.8802], ["Al", 0.3336, 0.1058, 0.8129], ["Al", 0.9226, 0.9763, 0.5769], ["Al", 0.4634, 0.8662, 0.9239], ["O", 0.1264, 0.1856, 0.8769], ["O", 0.8739, 0.0894, 0.8912], ["O", 0.7708, 0.1585, 0.684], ["O", 0.074, 0.8803, 0.7603], ["O", 0.9532, 0.4728, 0.6939], ["O", 0.3532, 0.5425, 0.8645], ["O", 0.8761, 0.8958, 0.4624], ["O", 0.5691, 0.5343, 0.6101], ["O", 0.5665, 0.8519, 0.723], ["Al", 0.5582, 0.5903, 0.6603], ["O", 0.7041, 0.6266, 0.5609], ["O", 0.0235, 0.4741, 0.9465], ["Al", 0.0916, 0.6465, 0.8353], ["O", 0.2332, 0.2063, 0.5762], ["O", 0.6955, 0.6643, 0.6704], ["O", 0.9303, 0.707, 0.5317], ["Al", 0.1737, 0.3142, 0.8479], ["O", 0.1575, 0.7196, 0.4789], ["Al", 0.5077, 0.7461, 0.7712], ["Al", 0.7514, 0.6436, 0.7729], ["Al", 0.6832, 0.9656, 0.5922], ["Zr", 0.4807, 0.1623, 0.8853], ["Al", 0.1587, 0.6741, 0.674], ["Al", 0.65, 0.9422, 0.7565], ["Al", 0.6343, 0.4052, 0.853], ["Al", 0.233, 0.5601, 0.5871], ["O", 0.8172, 0.0205, 0.6137], ["O", 0.7775, 0.8998, 0.8612], ["O", 0.6899, 0.2874, 0.8252], ["O", 0.1633, 0.5639, 0.6359], ["O", 0.2987, 0.3236, 0.7158], ["O", 0.0154, 0.7323, 0.686], ["Al", 0.8112, 0.6178, 0.8627], ["O", 0.0251, 0.5053, 0.4927], ["Al", 0.3853, 0.8132, 0.6986]]}, "structure_after_r2scan": {"lattice_angstrom": [[11.592, 0.0, 0.0], [0.0, 11.592, 0.0], [0.0, 0.0, 32.553]], "sites_fractional": [["Ge", 0.9841, 0.9839, 0.4424], ["Ge", 0.2712, 0.2784, 0.4482], ["Ge", 0.9784, 0.4659, 0.4394], ["Ge", 0.2562, 0.7845, 0.4462], ["Ge", 0.4957, 0.9537, 0.4497], ["Ge", 0.7451, 0.2678, 0.4503], ["Ge", 0.4728, 0.4967, 0.4532], ["Ge", 0.7672, 0.7886, 0.4428], ["Ge", 0.1266, 0.3624, 0.4002], ["Sn", 0.3867, 0.1214, 0.409], ["Ge", 0.127, 0.8866, 0.3995], ["Sn", 0.367, 0.632, 0.4033], ["Ge", 0.6155, 0.388, 0.4077], ["Sn", 0.8615, 0.1282, 0.402], ["Ge", 0.6194, 0.8687, 0.3971], ["Sn", 0.8737, 0.6322, 0.4009], ["Ge", 0.999, 0.249, 0.3553], ["Ge", 0.2531, 0.0057, 0.3568], ["Ge", 0.0112, 0.7558, 0.3555], ["Ge", 0.2433, 0.4967, 0.3564], ["Ge", 0.5064, 0.2542, 0.3589], ["Ge", 0.7401, 0.9957, 0.3546], ["Ge", 0.5002, 0.7469, 0.354], ["Ge", 0.7431, 0.4959, 0.3574], ["Ge", 0.125, 0.125, 0.3131], ["Ge", 0.375, 0.375, 0.3131], ["Ge", 0.125, 0.625, 0.3131], ["Ge", 0.375, 0.875, 0.3131], ["Ge", 0.625, 0.125, 0.3131], ["Ge", 0.875, 0.375, 0.3131], ["Ge", 0.625, 0.625, 0.3131], ["Ge", 0.875, 0.875, 0.3131], ["Ge", 0.0041, 0.9959, 0.27], ["Ge", 0.2459, 0.2541, 0.27], ["Ge", 0.0041, 0.4959, 0.27], ["Ge", 0.2459, 0.7541, 0.27], ["Ge", 0.5041, 0.9959, 0.27], ["Ge", 0.7459, 0.2541, 0.27], ["Ge", 0.5041, 0.4959, 0.27], ["Ge", 0.7459, 0.7541, 0.27], ["Ge", 0.125, 0.375, 0.224], ["Sn", 0.375, 0.125, 0.224], ["Ge", 0.125, 0.875, 0.224], ["Sn", 0.375, 0.625, 0.224], ["Ge", 0.625, 0.375, 0.224], ["Sn", 0.875, 0.125, 0.224], ["Ge", 0.625, 0.875, 0.224], ["Sn", 0.875, 0.625, 0.224], ["Ge", 0.0041, 0.2541, 0.178], ["Ge", 0.2459, 0.9959, 0.178], ["Ge", 0.0041, 0.7541, 0.178], ["Ge", 0.2459, 0.4959, 0.178], ["Ge", 0.5041, 0.2541, 0.178], ["Ge", 0.7459, 0.9959, 0.178], ["Ge", 0.5041, 0.7541, 0.178], ["Ge", 0.7459, 0.4959, 0.178], ["Ge", 0.125, 0.125, 0.135], ["Ge", 0.375, 0.375, 0.135], ["Ge", 0.125, 0.625, 0.135], ["Ge", 0.375, 0.875, 0.135], ["Ge", 0.625, 0.125, 0.135], ["Ge", 0.875, 0.375, 0.135], ["Ge", 0.625, 0.625, 0.135], ["Ge", 0.875, 0.875, 0.135], ["Ge", 0.0011, 0.0041, 0.0909], ["Ge", 0.239, 0.2508, 0.0899], ["Ge", 0.0096, 0.4931, 0.0912], ["Ge", 0.2483, 0.7527, 0.0921], ["Ge", 0.5026, 0.0013, 0.0916], ["Ge", 0.7556, 0.2408, 0.0914], ["Ge", 0.5047, 0.4982, 0.094], ["Ge", 0.7483, 0.7506, 0.0917], ["Ge", 0.1186, 0.368, 0.0401], ["Sn", 0.3697, 0.1268, 0.0425], ["Ge", 0.1332, 0.8839, 0.0491], ["Sn", 0.3834, 0.6285, 0.0455], ["Ge", 0.6307, 0.3744, 0.0543], ["Sn", 0.9054, 0.1493, 0.0373], ["Ge", 0.637, 0.8882, 0.0485], ["Sn", 0.8821, 0.6218, 0.0452], ["Ge", 0.9791, 0.3447, 0.9781], ["Ge", 0.2621, 0.978, 0.9948], ["Ge", 0.0096, 0.7681, 0.0066], ["Ge", 0.2911, 0.465, 0.003], ["Ge", 0.5073, 0.2701, 0.0068], ["Ge", 0.7987, 0.9663, 0.0038], ["Ge", 0.4922, 0.7909, 0.007], ["Ge", 0.7484, 0.4816, 0.0065], ["Al", 0.9226, 0.4591, 0.6093], ["Al", 0.0712, 0.1045, 0.6832], ["O", 0.709, 0.7245, 0.4861], ["O", 0.6831, 0.3228, 0.7182], ["Zr", 0.59, 0.4412, 0.7527], ["O", 0.2744, 0.2564, 0.8157], ["Al", 0.1896, 0.9531, 0.7529], ["O", 0.4772, 0.7223, 0.6625], ["O", 0.9365, 0.6109, 0.619], ["O", 0.297, 0.3729, 0.6425], ["O", 0.502, 0.0079, 0.9233], ["Al", 0.0736, 0.9141, 0.8154], ["Al", 0.6241, 0.8073, 0.6729], ["Zr", 0.1304, 0.7958, 0.9091], ["O", 0.3488, 0.466, 0.7725], ["O", 0.9969, 0.2253, 0.9463], ["O", 0.0424, 0.0531, 0.5729], ["O", 0.2763, 0.9379, 0.5859], ["Zr", 0.5097, 0.6285, 0.5576], ["O", 0.3814, 0.8804, 0.9799], ["O", 0.9857, 0.8844, 0.911], ["O", 0.1815, 0.5504, 0.7102], ["O", 0.3657, 0.6981, 0.7405], ["O", 0.9588, 0.9994, 0.8224], ["Al", 0.5973, 0.2318, 0.5461], ["O", 0.4978, 0.7937, 0.5654], ["O", 0.1614, 0.0713, 0.7232], ["O", 0.4994, 0.4636, 0.6921], ["Al", 0.6447, 0.8042, 0.8464], ["O", 0.5498, 0.77, 0.9566], ["O", 0.7597, 0.8744, 0.5552], ["Al", 0.2599, 0.5871, 0.7548], ["O", 0.8798, 0.2734, 0.8618], ["Zr", 0.376, 0.422, 0.9122], ["O", 0.4957, 0.5514, 0.5027], ["O", 0.72, 0.083, 0.816], ["Zr", 0.8875, 0.3983, 0.8171], ["O", 0.4778, 0.2045, 0.6817], ["Zr", 0.865, 0.3065, 0.7096], ["O", 0.7245, 0.69, 0.8219], ["Zr", 0.9183, 0.845, 0.7228], ["O", 0.4532, 0.2508, 0.5388], ["O", 0.1141, 0.6325, 0.5607], ["Al", 0.6999, 0.4772, 0.5882], ["Zr", 0.3812, 0.8283, 0.6106], ["O", 0.1122, 0.6236, 0.8896], ["Al", 0.7584, 0.1745, 0.8585], ["O", 0.6337, 0.0811, 0.5596], ["O", 0.8277, 0.3648, 0.9839], ["Zr", 0.8555, 0.6057, 0.6761], ["O", 0.2053, 0.9893, 0.8047], ["Al", 0.1859, 0.0555, 0.5947], ["O", 0.869, 0.3651, 0.4686], ["O", 0.8348, 0.6905, 0.7353], ["O", 0.768, 0.8808, 0.6855], ["O", 0.3776, 0.8638, 0.4687], ["O", 0.6633, 0.3466, 0.5675], ["Al", 0.9316, 0.3926, 0.5182], ["O", 0.6913, 0.2016, 0.4966], ["O", 0.5081, 0.3384, 0.8832], ["Al", 0.2288, 0.122, 0.9075], ["Al", 0.8474, 0.9394, 0.9051], ["O", 0.1023, 0.7348, 0.9653], ["O", 0.0115, 0.2722, 0.5357], ["O", 0.7907, 0.9091, 0.7663], ["O", 0.4163, 0.3816, 0.9796], ["O", 0.2074, 0.0083, 0.9442], ["O", 0.2278, 0.4124, 0.5599], ["O", 0.5929, 0.6264, 0.7538], ["O", 0.656, 0.5509, 0.973], ["Al", 0.6325, 0.0761, 0.9406], ["O", 0.054, 0.3858, 0.8241], ["O", 0.0271, 0.2496, 0.6871], ["O", 0.6155, 0.9759, 0.4822], ["O", 0.5979, 0.8961, 0.6298], ["O", 0.9306, 0.5848, 0.8357], ["O", 0.7512, 0.4672, 0.8614], ["O", 0.8628, 0.0563, 0.529], ["Al", 0.8151, 0.0168, 0.6655], ["Al", 0.4049, 0.3435, 0.6791], ["Zr", 0.3315, 0.0725, 0.6963], ["O", 0.4785, 0.1215, 0.8244], ["O", 0.8885, 0.8507, 0.989], ["O", 0.3162, 0.0647, 0.8683], ["Al", 0.9682, 0.1899, 0.8954], ["Al", 0.0594, 0.6449, 0.5102], ["O", 0.4962, 0.5787, 0.9101], ["O", 0.3183, 0.9153, 0.7312], ["Al", 0.5958, 0.1715, 0.7938], ["O", 0.2536, 0.7635, 0.664], ["O", 0.5443, 0.4722, 0.8151], ["Zr", 0.155, 0.3997, 0.6736], ["O", 0.3367, 0.2287, 0.9198], ["O", 0.3938, 0.9402, 0.6628], ["O", 0.0918, 0.7913, 0.8445], ["O", 0.8944, 0.2934, 0.7661], ["Al", 0.4163, 0.68, 0.8751], ["O", 0.7345, 0.6837, 0.9024], ["O", 0.0428, 0.3674, 0.6162], ["O", 0.8692, 0.4537, 0.5598], ["O", 0.7873, 0.4609, 0.635], ["Al", 0.3115, 0.2803, 0.54], ["O", 0.956, 0.0033, 0.6868], ["Al", 0.9915, 0.7066, 0.5825], ["Al", 0.7142, 0.0481, 0.5139], ["Al", 0.818, 0.9702, 0.8156], ["O", 0.6468, 0.1547, 0.895], ["O", 0.5049, 0.2895, 0.7664], ["Al", 0.1336, 0.5032, 0.9206], ["O", 0.3492, 0.1293, 0.7584], ["O", 0.3479, 0.6391, 0.5862], ["O", 0.6077, 0.0842, 0.7462], ["O", 0.7454, 0.9763, 0.9496], ["O", 0.2598, 0.5177, 0.9524], ["O", 0.7588, 0.4848, 0.7721], ["Al", 0.4058, 0.5291, 0.8169], ["Al", 0.003, 0.1184, 0.5256], ["O", 0.5777, 0.8541, 0.7984], ["O", 0.2014, 0.3917, 0.8918], ["O", 0.3605, 0.3966, 0.463], ["O", 0.1699, 0.6133, 0.7953], ["Al", 0.7722, 0.7301, 0.5344], ["O", 0.9772, 0.8451, 0.5961], ["Al", 0.6199, 0.187, 0.7044], ["O", 0.4347, 0.6791, 0.8181], ["O", 0.593, 0.1825, 0.9751], ["Al", 0.3456, 0.2905, 0.7662], ["O", 0.1885, 0.0889, 0.6483], ["O", 0.2265, 0.2427, 0.4971], ["O", 0.323, 0.7825, 0.9039], ["O", 0.0585, 0.0569, 0.4814], ["Al", 0.1184, 0.3093, 0.5746], ["Al", 0.6187, 0.6432, 0.9334], ["O", 0.5269, 0.7962, 0.88], ["Al", 0.3189, 0.0974, 0.8129], ["Al", 0.905, 0.9608, 0.5748], ["Al", 0.4507, 0.8611, 0.9237], ["O", 0.113, 0.181, 0.8772], ["O", 0.8605, 0.085, 0.8911], ["O", 0.7581, 0.1472, 0.6838], ["O", 0.0614, 0.8709, 0.7603], ["O", 0.9361, 0.4634, 0.6949], ["O", 0.3411, 0.5368, 0.8646], ["O", 0.8754, 0.8866, 0.4624], ["O", 0.5575, 0.5293, 0.6096], ["O", 0.5562, 0.8425, 0.7223], ["Al", 0.5457, 0.5832, 0.6598], ["O", 0.6966, 0.6192, 0.5611], ["O", 0.0179, 0.4687, 0.9508], ["Al", 0.0777, 0.6377, 0.8354], ["O", 0.2206, 0.1965, 0.5751], ["O", 0.6829, 0.6563, 0.67], ["O", 0.9253, 0.6988, 0.5315], ["Al", 0.1612, 0.3087, 0.8481], ["O", 0.1554, 0.7188, 0.4799], ["Al", 0.4946, 0.7382, 0.7704], ["Al", 0.7376, 0.6356, 0.7719], ["Al", 0.674, 0.9586, 0.5908], ["Zr", 0.4673, 0.1556, 0.8849], ["Al", 0.1461, 0.6633, 0.6732], ["Al", 0.6378, 0.9332, 0.7559], ["Al", 0.6204, 0.3977, 0.8522], ["Al", 0.225, 0.5512, 0.5864], ["O", 0.8071, 0.0164, 0.6126], ["O", 0.7641, 0.8937, 0.8607], ["O", 0.6751, 0.2799, 0.8245], ["O", 0.1561, 0.5531, 0.6354], ["O", 0.2878, 0.3156, 0.7153], ["O", 0.0041, 0.7213, 0.6861], ["Al", 0.7964, 0.6112, 0.8617], ["O", 0.0231, 0.5009, 0.4925], ["Al", 0.3722, 0.8034, 0.6977]]}, "definitions": "The barrier for holes is the channel's valence edge less the insulator's, and that for electrons is the insulator's conduction edge less the channel's. By our own rule, the glass's valence edge passes over one filled level for every 20 anions, which in oxides usually puts it 0.2 to 0.7 eV under the highest, and with nitrogen can put it further. Its conduction edge passes over up to as many empty levels that are spread over fewer than ten atoms.", "notes_on_the_results": {"caveats": ["The channel has next to no gap in this calculation, and any that the real one has would lower the barrier for electrons."]}, "run_times": ["r²SCAN and HSE06 on the channel's crystal in our DFT code (8 atoms): 55 s on 16 vCPUs (Intel Xeon).", "melt, quench and vibrations of the glass with PET-MAD, 6 runs (117 atoms): 1,742 to 2,036 s each on 4 vCPUs (AMD EPYC).", "r²SCAN relaxation of the glass in our DFT code, 6 runs (117 atoms): 76 to 155 s each on 16 vCPUs (AMD EPYC).", "levels of the glass in our DFT code, once with HSE06 and twice with dielectric-dependent PBE0, 6 runs (117 atoms): 183 to 351 s each on 16 vCPUs (AMD EPYC, Intel Xeon).", "melt and quench of the insulator on the channel with PET-MAD, 10 runs (260 atoms): 1,237 to 2,279 s each on 16 vCPUs (AMD EPYC).", "r²SCAN relaxation of the stack in our DFT code, 10 runs (260 atoms): 225 to 798 s each on 16 vCPUs (AMD EPYC, Intel Xeon)."]}